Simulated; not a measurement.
{"material": "Two layers of MoGe₂N₄, antiparallel", "series": ["One layer on MoGe₂N₄, antiparallel, on a common lattice: the upper layer changes", "MoGe₂N₄ on one layer, antiparallel, on a common lattice: the lower layer changes", "Bilayers of one compound, of MoSi₂N₄'s type, with a centre of inversion: the compound changes"], "method": "Plane-wave PAW DFT in VASP, with static nuclei and a dipole correction, for a free-standing stack. It's relaxed in r²SCAN+rVV10 at 550 eV and 12×12 k-points, and again in each of rev-vdW-DF2, optB86b-vdW and LDA, on that method's own lattice. The lattice is the lone layer's. HSE06-D3(BJ) gives single points on the r²SCAN+rVV10 structures, at 450 eV and 6×6 k-points. Levels are generalised Kohn–Sham ones, on the mesh and the lines of symmetry, or for HSE06 on its mesh and at the main method's edges and valleys. Spin–orbit coupling is left out unless it's named, and starts with spin were tried in r²SCAN+rVV10. Each layer's type of structure is assumed, and it may never have been made in that form. The whole upper layer is shifted along the cell's long diagonal, and at each shift only its mean place in the plane is held. Each stacking keeps its symmetry, which in the hollows is threefold. Barriers and stresses are read from a Fourier series through those energies and slopes. Real bilayers switch by moving their walls, so the barrier gives no coercive field. The FFT grids are set by hand, so that compared runs share them, and VASP warns wherever one is under its accurate size.", "definitions": "In the eclipsed stacking the facing anions lie over each other, and the hollow ones are a third and two thirds of the cell's long diagonal from it. A stacking's letters are its planes' sites from the bottom, with capitals for the anions and a space between layers. Two layers are parallel if the sites run the same way from the first plane of each to its second. The binding energy is against the layers alone on the same lattice, per area of one interface, and a spacing is between the facing planes of atoms.", "known_errors": ["Against measurements, r²SCAN+rVV10's mean absolute error, as a share of their mean, is 16% for the steps of BN's and four dichalcogenides' parallel stacks of 2 to 6 layers (chiefly Wang et al., arXiv:2108.07659, and Cao et al., arXiv:2407.20303; 14 values, mostly too low; 18% in changes between like cases, with 13 of 16 the right way; mark met); 2.8% for a BN bilayer's steps up to 1.7 GPa (arXiv:2609.30491; 5 values, mostly too high; 13% in changes between like cases, with 10 of 10 the right way; mark met); 6% for the splittings at K between the layers of WSe₂ (2 values; 36% in changes between like cases, with 1 of 1 the right way; mark met); 7% for bilayers' shear modes (10 values, mostly too low; 29% in changes between like cases, with 4 of 4 the right way; mark met); 6% for their breathing modes (7 values, mostly too low; 48% in changes between like cases, with 5 of 5 the right way; mark met); 51% for a shear wall's width in WS₂ (Weston et al., arXiv:1911.12664, who don't define it; 1 value, too high; mark missed); 0.3% for hexagonal layers' lattice constants, against their bulk crystals' (11 values, mostly too high; 2.2% in changes between like cases, with 53 of 53 the right way; mark met); 1.6% for the distances between layers' middles, against their bulk crystals' (13 values, mostly too high; 3.4% in changes between like cases, with 67 of 67 the right way; mark met). The marks are our own, and were set beforehand.", "Barriers and binding energies weren't checked against measurements. In an early sample of these bilayers, the bridge's energy differs from the RPA's by 6% (40 cases, and 30% at worst) in r²SCAN+rVV10, and by 77% (40 cases, mostly above, and 124% at worst) in HSE06-D3(BJ). Neither the RPA nor HSE06-D3(BJ) has its own spacings, on which that energy depends steeply.", "The LDA has no long-range dispersion. Its binding energies in an early sample of bilayers differ from r²SCAN+rVV10's by 34% (144 cases, mostly below, and 50% at worst).", "In an early sample, Quantum ESPRESSO differs from VASP by 7% (47 cases, mostly below, and at worst −9.9 against +1.9 mV) in the step, and 11% (56 cases, mostly below, and 18% at worst) in the bridge's energy. Each such percentage is the sum of the differences' sizes over the sum of the values'. A later case can differ by more than the sample's worst.", "A Janus layer's own step differs between the codes through Quantum ESPRESSO's potentials, which were made for PBE. In one MoSSe layer its step is 11% under VASP's with PseudoDojo's and 5% over with SG15's, while harder potentials move VASP's by under 2%.", "Band edges and gaps weren't checked against measurements. These methods' gaps, HSE06's included, are usually under a free layer's quasiparticle gap."], "layers_from_the_bottom": [{"layer": "MoGe₂N₄", "structure": "of MoSi₂N₄'s type", "r²SCAN+rVV10": {"own_lattice_constant_A": 2.996, "strain_percent": 0.0, "size_of_its_own_step_V": 0.0}}], "symmetry": "The pair has a centre of inversion at every shift, so no stacking has a dipole, and it isn't a sliding ferroelectric.", "lattice_constant_A": {"r²SCAN+rVV10": 2.996, "rev-vdW-DF2": 3.01, "optB86b-vdW": 3.007, "LDA": 2.979}, "binding_energy_in_the_lower_hollow_meV_per_A2": {"r²SCAN+rVV10": 30.1, "LDA": 13.15}, "stackings": {"first hollow": {"sites": "AbBcBbA BaAcAaB", "spacing_A": {"r²SCAN+rVV10": 2.757, "rev-vdW-DF2": 2.801, "optB86b-vdW": 2.776, "LDA": 2.726}, "upward_force_left_on_the_upper_layer_eV_per_A_per_cell": {"HSE06-D3(BJ)": -0.055}, "shear_mode_of_rigid_layers_per_cm": {"r²SCAN+rVV10": 23.2, "rev-vdW-DF2": 20.7, "optB86b-vdW": 21.4, "LDA": 22.9}, "breathing_mode_of_rigid_layers_per_cm": {"r²SCAN+rVV10": 32.5, "rev-vdW-DF2": 29.0, "optB86b-vdW": 30.1, "LDA": 29.3}, "gap_eV": {"r²SCAN+rVV10": 0.993, "rev-vdW-DF2": 0.906, "rev-vdW-DF2 with spin–orbit coupling": 0.903, "optB86b-vdW": 0.912, "LDA": 0.879, "HSE06": 1.344}, "valence_and_conduction_edges_against_the_vacuum_above_eV": {"r²SCAN+rVV10": [-5.49, -4.497], "rev-vdW-DF2": [-5.654, -4.748], "rev-vdW-DF2 with spin–orbit coupling": [-5.655, -4.752], "optB86b-vdW": [-5.609, -4.698], "LDA": [-5.584, -4.705], "HSE06": [-5.817, -4.474]}, "their_places": {"r²SCAN+rVV10": ["Γ, with 50% and 50% on the layers from the bottom", "K, with 50% and 50% on the layers from the bottom"], "rev-vdW-DF2 with spin–orbit coupling": ["0.06 of the way from Γ to K, with 50% and 50% on the layers from the bottom", "K, with 50% and 50% on the layers from the bottom"], "HSE06": ["Γ, with 50% and 50% on the layers from the bottom", "K, with 50% and 50% on the layers from the bottom"]}}, "second hollow": {"sites": "AbBcBbA CbBaBbC", "energy_over_the_first_hollow_meV_per_cell": {"r²SCAN+rVV10": 48.04, "rev-vdW-DF2": 38.92, "optB86b-vdW": 39.75, "LDA": 46.79, "HSE06-D3(BJ)": 63.18}, "spacing_A": {"r²SCAN+rVV10": 2.959, "rev-vdW-DF2": 3.007, "optB86b-vdW": 2.983, "LDA": 3.022}, "upward_force_left_on_the_upper_layer_eV_per_A_per_cell": {"HSE06-D3(BJ)": -0.037}, "shear_mode_of_rigid_layers_per_cm": {"r²SCAN+rVV10": 10.8, "rev-vdW-DF2": 9.4, "optB86b-vdW": 10.0, "LDA": 7.9}, "breathing_mode_of_rigid_layers_per_cm": {"r²SCAN+rVV10": 27.3, "rev-vdW-DF2": 24.6, "optB86b-vdW": 25.4, "LDA": 20.8}, "gap_eV": {"r²SCAN+rVV10": 1.022, "rev-vdW-DF2": 0.935, "rev-vdW-DF2 with spin–orbit coupling": 0.932, "optB86b-vdW": 0.943, "LDA": 0.921, "HSE06": 1.368}, "valence_and_conduction_edges_against_the_vacuum_above_eV": {"r²SCAN+rVV10": [-5.518, -4.496], "rev-vdW-DF2": [-5.683, -4.748], "rev-vdW-DF2 with spin–orbit coupling": [-5.684, -4.752], "optB86b-vdW": [-5.64, -4.697], "LDA": [-5.627, -4.705], "HSE06": [-5.84, -4.472]}, "their_places": {"r²SCAN+rVV10": ["0.03 of the way from Γ to K, with 50% and 50% on the layers from the bottom", "K, with 50% and 50% on the layers from the bottom"], "rev-vdW-DF2 with spin–orbit coupling": ["0.10 of the way from Γ to M, with 50% and 50% on the layers from the bottom", "K, with 50% and 50% on the layers from the bottom"], "HSE06": ["Γ, with 50% and 50% on the layers from the bottom", "K, with 50% and 50% on the layers from the bottom"]}}, "bridge": {"sites": "midway between the hollows", "energy_over_the_first_hollow_meV_per_cell": {"r²SCAN+rVV10": 41.83, "LDA": 39.0, "HSE06-D3(BJ)": 54.22}, "spacing_A": {"r²SCAN+rVV10": 2.95, "LDA": 2.973}, "upward_force_left_on_the_upper_layer_eV_per_A_per_cell": {"HSE06-D3(BJ)": -0.044}}, "eclipsed": {"sites": "AbBcBbA AcCbCcA", "energy_over_the_first_hollow_meV_per_cell": {"r²SCAN+rVV10": 103.62, "rev-vdW-DF2": 81.46, "optB86b-vdW": 86.32, "LDA": 76.12, "HSE06-D3(BJ)": 130.12}, "spacing_A": {"r²SCAN+rVV10": 3.411, "rev-vdW-DF2": 3.444, "optB86b-vdW": 3.408, "LDA": 3.556}, "upward_force_left_on_the_upper_layer_eV_per_A_per_cell": {"HSE06-D3(BJ)": -0.05}}}, "sliding_between_the_hollows": {"methods_agree_on_the_lower_hollow": "yes", "barrier_from_the_lower_hollow_meV_per_cell": {"r²SCAN+rVV10": 49.9, "LDA": 47.39}, "barrier_from_the_lower_hollow_meV_per_A2": {"r²SCAN+rVV10": 6.418, "LDA": 6.167}, "barrier_from_the_higher_hollow_meV_per_cell": {"r²SCAN+rVV10": 1.87, "LDA": 0.6}, "largest_shear_stress_out_of_the_lower_hollow_MPa": {"r²SCAN+rVV10": 1334.0, "rev-vdW-DF2": 1080.0, "optB86b-vdW": 1114.0, "LDA": 1273.0}}, "r²SCAN+rVV10_along_the_long_diagonal": {"shift_from_the_eclipsed_stacking_A": [0.0, 0.865, 1.73, 2.162, 2.595, 3.027, 3.46, 4.325], "energy_meV_per_cell": [103.62, 67.33, 0.0, 17.32, 41.83, 49.89, 48.04, 77.33], "spacing_A": [3.411, 3.104, 2.757, 2.824, 2.95, 2.978, 2.959, 3.175]}, "r²SCAN+rVV10_structure_in_the_first_hollow": {"cell_A": [[2.5949, -1.4982, 0.0], [2.5949, 1.4982, 0.0], [0.0, 0.0, 32.0]], "fractional_positions": {"N": "0.0000 0.0000 0.2281; 0.3333 0.3333 0.3047; 0.3333 0.3333 0.3805; 0.0000 0.0000 0.4569; 0.3333 0.3333 0.5431; 0.0000 0.0000 0.6195; 0.0000 0.0000 0.6953; 0.3333 0.3333 0.7719", "Ge": "0.3333 0.3333 0.2468; 0.3333 0.3333 0.4385; 0.0000 0.0000 0.5615; 0.0000 0.0000 0.7532", "Mo": "0.6667 0.6667 0.3426; 0.6667 0.6667 0.6574"}}, "run_times": ["r²SCAN+rVV10 relaxation in VASP, 2 runs (7 atoms): 262 to 425 s each on 8 vCPUs (AMD EPYC, Intel Xeon).", "r²SCAN+rVV10 relaxation in VASP, 5 runs (7 to 14 atoms): 166 to 1,894 s each on 16 vCPUs (AMD EPYC, Intel Xeon).", "r²SCAN+rVV10 relaxation in VASP, 7 runs (14 atoms): 462 to 2,441 s each on 32 vCPUs (AMD EPYC, Intel Xeon).", "r²SCAN+rVV10 single point and bands in VASP, 2 runs (14 atoms): 276 to 326 s each on 32 vCPUs (AMD EPYC, Intel Xeon).", "r²SCAN+rVV10 single points in VASP, 2 runs (14 atoms): 1,802 to 2,118 s each on 16 vCPUs (AMD EPYC, Intel Xeon).", "rev-vdW-DF2 relaxation in VASP, 5 runs (7 to 14 atoms): 88 to 850 s each on 8 vCPUs (AMD EPYC, Intel Xeon).", "rev-vdW-DF2 relaxation in VASP, 5 runs (14 atoms): 640 to 961 s each on 16 vCPUs (AMD EPYC).", "rev-vdW-DF2 single point and bands in VASP, 2 runs (14 atoms): 176 to 288 s each on 16 vCPUs (AMD EPYC).", "rev-vdW-DF2 single point and bands with spin–orbit coupling in VASP, 2 runs (14 atoms): 762 to 836 s each on 32 vCPUs (AMD EPYC).", "rev-vdW-DF2 single points in VASP, 2 runs (14 atoms): 900 to 1,405 s each on 8 vCPUs (AMD EPYC, Intel Xeon).", "optB86b-vdW relaxation in VASP, 5 runs (7 to 14 atoms): 98 to 863 s each on 8 vCPUs (AMD EPYC).", "optB86b-vdW relaxation in VASP, 5 runs (14 atoms): 669 to 923 s each on 16 vCPUs (AMD EPYC).", "optB86b-vdW single point and bands in VASP, 2 runs (14 atoms): 246 to 380 s each on 16 vCPUs (AMD EPYC).", "optB86b-vdW single points in VASP, 2 runs (14 atoms): 899 to 1,432 s each on 8 vCPUs (AMD EPYC, Intel Xeon).", "LDA relaxation in VASP, 5 runs (7 to 14 atoms): 53 to 683 s each on 8 vCPUs (AMD EPYC).", "LDA relaxation in VASP, 5 runs (14 atoms): 509 to 870 s each on 16 vCPUs (AMD EPYC, Intel Xeon).", "LDA single point and bands in VASP, 2 runs (14 atoms): 177 to 193 s each on 16 vCPUs (AMD EPYC).", "LDA single points in VASP, 2 runs (14 atoms): 1,558 to 1,661 s each on 8 vCPUs (AMD EPYC).", "HSE06-D3(BJ) single point in VASP, 4 runs (14 atoms): 1,149 to 1,974 s each on 32 vCPUs (AMD EPYC, Intel Xeon).", "r²SCAN+rVV10 single points with spin in VASP, 2 runs (14 atoms): 1,054 to 1,256 s each on 16 vCPUs (AMD EPYC).", "r²SCAN+rVV10 single points of the layers, together and alone, in VASP, 2 runs (14 atoms): 435 to 468 s each on 16 vCPUs (AMD EPYC, Intel Xeon)."]}